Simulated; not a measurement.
{"formula": "Mn2RhS4", "space_group": "P4_122", "property": "electric field gradients and quadrupole couplings", "method": {"name": "r²SCAN", "program": "dft", "known_error": "In our tests on 74 crystals, none a known magnet or with a U, 83 quadrupole couplings lay typically 10% from the measured ones, but small ones can be far off, and in four salts with nearly degenerate d orbitals Fe's Mössbauer splittings were mostly 1.6 to 3 times too large."}, "notes": ["The gradients are for atoms at rest. Vzz is the tensor's principal value of largest size. A coupling is the size of eQVzz/h, for the isotope's tabulated quadrupole moment Q (Stone, IAEA, INDC(NDS)-0833, 2021). A site's number counts its element's sites in the structure's order.", "The remaining notes are on the crystal's structure and ground state.", "r²SCAN can choose the wrong magnetic order, or give one to a crystal that really has none."], "caution": "Some of these results are doubtful; see the notes after them.", "structure": {"cell": {"a": 7.167, "c": 9.957}, "sites": [["Mn", "4a", 0, 0.2474, 0], ["Mn", "4c", 0.2566, 0.2566, 0.375], ["Rh", "4b", 0.5, 0.2485, 0], ["S", "8d", 0.0177, 0.2577, 0.7586], ["S", "8d", 0.2579, 0.4747, 0.9876]], "relaxed_in": "r²SCAN", "starting_structure": "a calculated one from the Alexandria database"}, "values": {"sites": {"Mn1": {"Vzz_1e21_V_per_m2": -3.28, "asymmetry": 0.18, "Vzz_axis": "at right angles to c (towards a neighbouring S)", "isotope": "55Mn", "quadrupole_coupling_size_MHz": 26.2, "highest_NQR_line_MHz": 7.81}, "Mn2": {"Vzz_1e21_V_per_m2": 1.1, "asymmetry": 0.89, "Vzz_axis": "at 83° to its shortest bond (to S)", "isotope": "55Mn", "quadrupole_coupling_size_MHz": 8.8, "highest_NQR_line_MHz": 2.37}, "Rh": {"Vzz_1e21_V_per_m2": -1.93, "asymmetry": 0.17}, "S1": {"Vzz_1e21_V_per_m2": -6.63, "asymmetry": 0.41, "isotope": "33S", "quadrupole_coupling_size_MHz": 11.1, "highest_NQR_line_MHz": 5.72}, "S2": {"Vzz_1e21_V_per_m2": -7.62, "asymmetry": 0.33, "isotope": "33S", "quadrupole_coupling_size_MHz": 12.8, "highest_NQR_line_MHz": 6.51}}}, "ground_state": {"method": "r²SCAN", "program": "dft", "energy_above_hull_meV_per_atom": 30, "magnetic_order": "antiferromagnetic", "kind_of_order_is_decided_in_this_method": false}, "notes_on_the_results": {"notes": ["By Löwdin's projections, Mn1's d orbitals hold 5.33 electrons, and dxy + dx²−y² − (dxz + dyz)/2 − dz² is −0.20, with z along the axis of Vzz; Mn2's d orbitals hold 5.38 electrons, and dxy + dx²−y² − (dxz + dyz)/2 − dz² is +0.04, with z along the axis of Vzz. These counts move charge from anions to cations, so they compare only between sites with like neighbours, and to about 0.03 electron. A positive imbalance makes Vzz more positive, but uneven p orbitals, which aren't counted, often outweigh it.", "The gradients are those of the magnetic state, whose order, uneven filling of the orbitals or slight distortion can give a site a gradient or an asymmetry that the structure's symmetry forbids. Where it makes a site's atoms differ, the largest is given. Vzz runs from −6.63 to +3.37 at S1 and from −7.62 to −2.62 at S2. An NQR line leaves out the hyperfine field of that order, which would split it.", "Where the asymmetry is near 1, Vzz's sign and axis say little.", "The remaining notes are on the crystal's structure and ground state.", "The magnetic order is undecided, since the lowest states are too close to rank with confidence.", "In its magnetic order, a distortion shifts atoms by up to 0.10 Å, which is averaged out in the structure that is given.", "Without a U, the gap in r²SCAN of a compound with moments on an open d shell can be several times too narrow."]}, "run_times": {"this_property": ["r²SCAN single point with electric field gradients (56 atoms, 96 k-points, spin-polarised): 3.8 min on 16 vCPUs (AMD EPYC).", "r²SCAN single point (56 atoms, 96 k-points, spin-polarised): 4.9 min on 16 vCPUs (AMD EPYC).", "Together these used 2.3 vCPU-hours."]}}